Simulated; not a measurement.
{"formula": "Zr3In7", "space_group": "C2/m", "property": "plasma frequency and Fermi velocity", "method": {"name": "r²SCAN", "program": "The DFT code and BoltzTraP2 26.3.1", "known_error": "In our tests on 28 metals, its plasma frequencies missed the measured ones by 13% in the median and were mostly too high, most of all in the magnets Fe and FeSn, at 1.7 and 2.6 times the measured."}, "notes": ["BoltzTraP2 interpolated the bands from 2062 irreducible k-points. The sums over the Fermi surface are at 300 K, without spin–orbit coupling. The plasma frequency is Drude's, unscreened. All electrons are taken to have one mean free path λ, which isn't calculated. Correlations that make electrons heavier are left out."], "values": {"plasma_frequency_eV": 3.65, "rms_fermi_velocity_1e5_m_per_s": 5.06, "resistivity_times_mean_free_path_1e-16_ohm_m2": 20.1, "lowest_plasma_frequency_eV": 3.22, "highest_plasma_frequency_eV": 3.91, "resistivity_times_mean_free_path_along_best_axis_1e-16_ohm_m2": 16.7, "resistivity_times_mean_free_path_along_worst_axis_1e-16_ohm_m2": 24.7}, "structure": {"cell": {"a": 16.448, "b": 4.326, "c": 6.327, "beta": 99.05}, "sites": [["Zr", "2a", 0, 0, 0], ["Zr", "4i", 0.1884, 0, 0.594], ["In", "2c", 0, 0, 0.5], ["In", "4i", 0.2081, 0, 0.1082], ["In", "4i", 0.3928, 0, 0.7087], ["In", "4i", 0.4049, 0, 0.2037]], "relaxed_in": "r²SCAN", "starting_structure": "a calculated one from the Alexandria database"}, "ground_state": {"method": "r²SCAN", "program": "dft", "energy_above_hull_meV_per_atom": 13, "magnetic_order": "none"}, "notes_on_the_results": {"notes": ["The plasma frequency is 3.91 eV along b, 3.79 along a and 3.22 normal to the ab plane, with a root mean square of 3.65. On their own k-mesh, these sums have 0.44 states per eV and atom at the Fermi level.", "The resistivity times λ is 16.7 × 10⁻¹⁶ Ω m² along b, 20.6 at 17° from a and 24.7 at 17° from the normal to the ab plane, with a harmonic mean of 20.1."]}, "run_times": {"this_property": ["r²SCAN single point with band energies, 7 runs (10 atoms, 200 k-points): from 9 s (bands at 104 k-points) to 55 s (bands at 2,062 k-points) on 16 vCPUs, summing to 2.4 min.", "BoltzTraP2, band interpolation and Boltzmann transport, 4 runs (10 atoms): from 4 s (5 bands, 288 irreducible k-points) to 20 s (5 bands, 2,062 irreducible k-points) on 4 vCPUs (AMD EPYC), summing to 35 s.", "Together these used 41 vCPU-minutes."]}}